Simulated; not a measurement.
{"formula": "MgAu5", "space_group": "C2/m", "property": "Bader charges", "method": {"name": "r²SCAN, with Bader's analysis of the density", "program": "our DFT code", "known_error": "In our tests on over 100 crystals, our DFT code's and VASP's mean charges of an element differed by 0.01 e in the median, and by about 0.3 e at most, in perchlorates, where our DFT code's match a calculation with all the electrons."}, "notes": ["Sites are numbered by element in the order of the structure's list, and are given only where an element's atoms differ by 0.05 e or more.", "A Bader charge is not an oxidation state: in a salt it's usually smaller, and in an alloy it also counts how the atoms share the space.", "Our own script averages the atoms' charges, and gives any maximum of the density on a bond between two like atoms of a non-metal or metalloid to those atoms.", "Electrons between the atoms, as in an electride, count as an atom's unless the density has a maximum there.", "The values leave out spin–orbit coupling."], "caution": "The crystal's structure or ground state is in some doubt; see the notes after the results.", "structure": {"cell": {"a": 5.03, "b": 8.772, "c": 5.052, "beta": 110.32}, "sites": [["Mg", "2a", 0, 0, 0], ["Au", "2d", 0, 0.5, 0.5], ["Au", "4g", 0, 0.3334, 0], ["Au", "4h", 0, 0.1635, 0.5]], "relaxed_in": "r²SCAN", "starting_structure": "a calculated one from the Alexandria database"}, "values": {"mean_charges_e": {"Mg": 1.65, "Au": -0.33}, "charges_of_unlike_sites_e": {"Au1": -0.26, "Au2": -0.43, "Au3": -0.27}, "mean_basin_volumes_Å3": {"Mg": 5.7, "Au": 19.8}}, "ground_state": {"method": "r²SCAN", "program": "our DFT code", "energy_above_hull_meV_per_atom": 21, "magnetic_order": "none"}, "notes_on_the_results": {"notes": ["The remaining notes are on the crystal's structure and ground state.", "Another structure of this formula, one from Alexandria in space group Cmmm, lies 18 meV per atom below the crystal."]}, "run_times": {"this_property": ["Our DFT code, r²SCAN single point with Bader charges (6 atoms, 864 k-points): 64 s on 4 vCPUs (Intel Xeon)."]}}